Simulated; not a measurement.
{"defect": "C in place of O", "stack": "amorphous Ta₂O₅ between TiN(001) electrodes with 5.2 more O per nm²", "series": ["C in place of O, in a stack of amorphous Ta₂O₅ between TiN(001) electrodes with 5.2 more O per nm², by its depth", "Impurities in place of O at interface 1, in a stack of amorphous Ta₂O₅ between TiN(001) electrodes with 5.2 more O per nm², by the element", "C in place of O at the interface, for amorphous Ta₂O₅ between electrodes, by the electrode"], "model": "The clean cell has 282 atoms and an area of 116 Å², with sides of 10.8 and 10.8 Å. It repeats the electrode and the oxide with no vacuum, so it's a shorted capacitor with two interfaces, whose outer planes of metal are 21.3 Å apart. The electrode is 5 atomic planes of rock-salt TiN(001). It has r²SCAN's lattice. The oxide has 6 O atoms beyond its formula for each interface. So thin a glass lies partly in layers along the electrodes. The learned potential PET-MAD melted the oxide and cooled it over 19 ps to its bulk's density, with springs that kept the electrode whole and the layers from mixing. r²SCAN took the lowest of 3 such stacks, tried 28 local disturbances on it (none of the last round lowered it by over 0.06 eV), and relaxed its atoms and period. It is one model, and a real interface has many structures. A barrier comes from a straight line through the oxide's inner potentials, extended towards the metal, though in a glass they can bend. ", "method": "Plane-wave PAW DFT, with waves that fade out about a cutoff of 510 eV and end at 561, a shifted 2×2×1 k-mesh and 0.2 eV of Gaussian smearing, extrapolated to none. The meta-GGA r²SCAN relaxed all the atoms. The screened hybrid HSE06, the meta-GGA LAK and the GGA PBEsol are single points on its structures. Each functional's last run had a search for lower electronic states, and a free spin unless a note says otherwise. A hybrid gives the oxide the widest gap of these, and is the least suited to the metal. The learned potential PET-MAD relaxed 27 starts at this site. r²SCAN relaxed 3 of the resulting forms. Before r²SCAN's lowest form was chosen, another learned potential relaxed 64 distortions of the best so far, and r²SCAN relaxed 3 of the new forms that it gave. The lattice is the clean stack's. Every formation energy includes r²SCAN's step to a 4×4×1 mesh, which is +0.03 eV. The oxide's band edges are its bulk's in the same functional, lined up by the potential at its inner atoms. A glass's lie in the tails of its bands. The cell is neutral, so any charge on the defect comes from the electrodes, whose Fermi level sets it. Every value is for this cell's 8.6 × 10¹³ defects per cm², with no correction to a lone defect. Inside the oxide that density favours smaller charges, lowers a positive defect's levels and raises a negative one's. No value has vibrations or temperature.", "known_errors": "Against 10 measured barriers for electrons, in stacks with stoichiometric interfaces, HSE06 was 1.34 eV off on average (42% of their size), mostly too low. That failed our check, as it did no better between like cases than predicting no change. Against 8 measured barriers for electrons, in stacks with oxidised interfaces, HSE06 was 0.80 eV off on average (25% of their size), mostly too low. That failed our check, as it did no better between like cases than predicting no change. A defect's shift of the barrier had the measured sign in 9 of 9 cases in HSE06, as a median over sites, though 7 of those medians were under 0.1 eV. No formation energy or size of a shift was checked. Where this model's barriers differ from a real gate's, a defect inside the oxide can take another charge there, and its energy differs by about its charge times that. In r²SCAN, doubling the cell's area (at one k-point) lowered the formation energies of charged defects inside the oxide by 0.07 to 0.21 eV in HfO₂ (four cases, averaging 3.5% of their mean size) and by 0.4 to 0.5 eV in SiO₂ (three, 23%). It moved two in amorphous Al₂O₃ by −0.1 and +0.7 eV, the second of which had rebuilt the small cell's glass, and two at an interface by up to 0.06 eV. A harder search, from other random starts, agreed within 0.02 eV in 22 of 23 sampled cases, and lowered one O vacancy in a glass by 1.4 eV (23%). Both used only PET-MAD. Further starts from another learned potential lowered 5 of 50 cases by over 0.1 eV, by a median of 0.4 eV (19%) and up to 4.8, and the method says whether this case had those. No search annealed, so a lower form can still be missed, above all in a glass.", "notes": ["In r²SCAN the bonding also changed over 5 Å from the defect (O222–Ta228), which is particular to this model, and the bands' shifts include that dipole."], "conventions": "A formation energy exchanges atoms with graphite and O₂ molecules. A solid element has its r²SCAN structure and no spin. Edges and peaks count from the Fermi level, and the near atoms' places from the defect, with z rising through the oxide from interface 1 to 2. The barrier runs from the Fermi level to the oxide's conduction edge. The bands' shift fades towards a far electrode because the two are shorted. The barrier's shift follows that of the bands back to the nearer interface, and a positive one raises the electrode's effective work function.", "the_site_in_the_clean_stack_in_r²SCAN": [{"atom": "O234", "bonds_angstrom": ["Ti 1.84", "Ta 1.89"], "bader_charge": -1.15}], "electron_barrier_of_the_clean_interface_eV": {"HSE06": 1.35, "LAK": 1.17, "r²SCAN": 1.09, "PBEsol": 0.96}, "agreement_of_the_functionals": {"formation_energy": "the same sign in all, with a spread of 0.38 eV, or 6% of its mean size", "shift_of_the_barrier": "within 0.02 eV of zero in all, with a spread of 0.00 eV"}, "relaxed_structure": {"r²SCAN": {"bonds_angstrom": {"C283": {"N114": 1.39, "Ti119": 2.15, "Ti125": 2.22, "Ti96": 2.23, "Ti118": 2.26}}, "new_bonds_between_host_atoms_angstrom": {"N114–Ta157": 2.21, "O222–Ta228": 2.29}, "broken_bonds_angstrom": {"Ti96–N114": 3.47, "N114–Ti118": 3.28, "N114–Ti125": 2.74}, "largest_move_of_a_host_atom_angstrom": {"within 5 Å": 1.73, "beyond": 0.65}, "near_atoms_angstrom": {"C283": [0.0, 0.0, 0.0], "N114": [-0.78, 0.02, 1.15], "Ti119": [-0.43, 2.09, 0.26], "Ti126": [-2.17, -0.43, -0.19], "Ti125": [0.57, -2.14, 0.14], "Ti96": [-0.01, -0.01, -2.23], "Ti118": [2.2, 0.48, -0.14], "O212": [1.08, -1.95, 1.92], "O252": [2.45, 0.38, 1.66], "N108": [1.65, 2.48, -0.34], "N122": [-1.66, -2.51, -0.25], "N115": [-2.55, 1.7, -0.23], "N113": [2.55, -1.7, -0.33], "N92": [-2.07, -0.42, -2.28], "N91": [0.43, -2.08, -2.31], "N84": [2.07, 0.4, -2.33], "N85": [-0.42, 2.06, -2.35]}}}, "other_minima_without_the_electronic_search": {"r²SCAN": [{"eV_higher": 0.66, "bonded_to": "one N, one Ta and one Ti"}, {"eV_higher": 0.79, "bonded_to": "one N, one O and one Ti"}, {"eV_higher": 1.01, "bonded_to": "one N, one O and one Ta"}, {"eV_higher": 1.14, "bonded_to": "one O, one Ta and one Ti"}, {"eV_higher": 1.24, "bonded_to": "one N, one O, one Ta and one Ti"}]}, "electrons": {"HSE06": {"oxide_edges_nearest_the_defect_in_the_clean_stack_eV": {"valence": -3.43, "conduction": 1.35}, "bader_charges": {"C283": -0.89, "N114": -1.41, "Ti119": 2.09, "Ti125": 2.1, "Ti96": 1.93, "Ti118": 2.1}, "their_changes_from_the_clean_stack": {"N114": 0.29, "Ti119": -0.06, "Ti125": -0.03, "Ti96": -0.04, "Ti118": -0.03}, "spin_on_the_near_atoms_muB": 0.0, "shift_of_the_oxide's_bands_eV_by_distance_from_that_interface": {"4 Å": -0.02, "8 Å": 0.02, "10 Å": 0.01, "13 Å": 0.01, "17 Å": -0.03}}, "LAK": {"oxide_edges_nearest_the_defect_in_the_clean_stack_eV": {"valence": -2.74, "conduction": 1.17}, "bader_charges": {"C283": -0.88, "N114": -1.45, "Ti119": 2.09, "Ti125": 2.1, "Ti96": 1.94, "Ti118": 2.1}, "their_changes_from_the_clean_stack": {"N114": 0.26, "Ti119": -0.05, "Ti125": -0.03, "Ti96": -0.04, "Ti118": -0.03}, "spin_on_the_near_atoms_muB": 0.0, "shift_of_the_oxide's_bands_eV_by_distance_from_that_interface": {"4 Å": -0.03, "8 Å": 0.01, "10 Å": 0.01, "13 Å": 0.01, "17 Å": -0.03}}, "r²SCAN": {"oxide_edges_nearest_the_defect_in_the_clean_stack_eV": {"valence": -2.63, "conduction": 1.09}, "bader_charges": {"C283": -0.84, "N114": -1.39, "Ti119": 2.03, "Ti125": 2.03, "Ti96": 1.87, "Ti118": 2.04}, "their_changes_from_the_clean_stack": {"N114": 0.26, "Ti119": -0.05, "Ti125": -0.03, "Ti96": -0.04, "Ti118": -0.03}, "spin_on_the_near_atoms_muB": 0.0, "shift_of_the_oxide's_bands_eV_by_distance_from_that_interface": {"4 Å": -0.03, "8 Å": 0.01, "10 Å": 0.01, "13 Å": 0.01, "17 Å": -0.03}}, "PBEsol": {"oxide_edges_nearest_the_defect_in_the_clean_stack_eV": {"valence": -2.3, "conduction": 0.96}, "bader_charges": {"C283": -0.8, "N114": -1.3, "Ti119": 1.92, "Ti125": 1.93, "Ti96": 1.77, "Ti118": 1.92}, "their_changes_from_the_clean_stack": {"N114": 0.26, "Ti119": -0.05, "Ti125": -0.03, "Ti96": -0.04, "Ti118": -0.04}, "spin_on_the_near_atoms_muB": 0.0, "shift_of_the_oxide's_bands_eV_by_distance_from_that_interface": {"4 Å": -0.02, "8 Å": 0.01, "10 Å": 0.01, "13 Å": 0.01, "17 Å": -0.02}}}, "run_times": ["search of the defect's forms with the learned potential PET-MAD (282 atoms): 446 s on 16 vCPUs (AMD EPYC).", "relaxation with r²SCAN, 4 runs (282 atoms): 140 to 3,192 s each on 16 vCPUs (AMD EPYC, Intel Xeon, Intel Xeon 6975P-C, Intel Xeon Platinum 8488C).", "single point with r²SCAN, 2 runs (282 atoms): 389 to 612 s each on 32 vCPUs (AMD EPYC).", "relaxations with a learned potential, and not DFT (282 atoms): 16 s on one shared H100.", "relaxation with r²SCAN, 4 runs (282 atoms): 19 to 28 s each on one H100.", "single point with r²SCAN, 2 runs (282 atoms): 22 to 54 s each on one H100.", "single point with HSE06 (282 atoms): 228 s on one H200.", "single point with HSE06 (282 atoms): 290 s on one H100.", "single point with LAK (282 atoms): 669 s on 32 vCPUs (AMD EPYC).", "single point with LAK (282 atoms): 58 s on one H100.", "single point with PBEsol (282 atoms): 450 s on 32 vCPUs (AMD EPYC).", "single point with PBEsol (282 atoms): 40 s on one H100."]}